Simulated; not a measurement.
{"formula": "WMoO6", "space_group": "Amm2", "property": "point defect", "of": {"defect": "interstitial O"}, "method": {"name": "HSE06 supercell at one k-point, with the atoms held where r²SCAN left them after a search in PBEsol, and corrected for its size", "program": "VASP 6.6.1, with our DFT code for the band gap and the permittivities, and pydefect 0.10.1 for the correction", "known_error": "This sort of defect wasn't checked systematically, but donors' levels deeper than 0.1 eV were 0.3 eV from measured ones on average, and anion vacancies' 0.5 eV."}, "notes": ["Charges from +4 to −2 were calculated, in a supercell of 64 atoms whose images lie 10.7 Å apart. There, at one mean-value k-point, away from Γ, VASP relaxed 20 defect structures with PBEsol, and then, with r²SCAN, the best at each charge that the defect held. A relaxation stops, often at its first step in the second functional, once it is predicted to gain under 4 meV more in the first or 8 meV in the second, and that gain is counted. One that runs out of steps may have up to 50 meV left. The size correction (after Kumagai and Oba) uses a static permittivity of 9 to 176 by axis.", "Only its likeliest places were calculated, so a lower one may have been missed.", "The remaining notes are on the crystal's structure and ground state.", "The gap in r²SCAN is typically 20 to 30% too narrow, by our tests."], "caution": "Some of these results are doubtful; see the notes after them.", "values": {"stable_charges": null, "transition_levels": null}, "structure": {"cell": {"a": 7.364, "b": 5.512, "c": 5.559}, "sites": [["W", "2a", 0, 0, 0], ["Mo", "2b", 0.5, 0, 0.1482], ["O", "4c", 0.2509, 0, 0.0693], ["O", "4d", 0, 0.2455, 0.7965], ["O", "4e", 0.5, 0.2443, 0.3425]], "relaxed_in": "r²SCAN", "starting_structure": "a calculated one from the Materials Project"}, "ground_state": {"method": "r²SCAN", "program": "our DFT code", "energy_above_hull_meV_per_atom": 7, "magnetic_order": "none"}, "notes_on_the_results": {"notes": ["VASP then ran HSE06 on eight of the defect's structures and on the perfect cell, with the atoms held. Those are the states that were stable in r²SCAN or might become so, and the hybrid hasn't tested any other charge. The valence-band top is the perfect cell's highest level, moved by r²SCAN's step from its k-point to the true top, and the gap of 2.7 eV is HSE06's by our DFT code. These values leave out spin–orbit coupling, which narrows the ground state's gap by 0.07 eV.", "Its levels in HSE06 aren't settled, since not every run finished soundly.", "Counting from the valence-band top, the study from r²SCAN's energies, in the same gap, has (+4/+3) at 0.26 eV; (+3/+1) at 1.31 eV; (+1/0) at 1.32 eV; (0/−2) at 2.01 eV. Not all of that study's levels are settled.", "These further numbers aren't settled. By HSE06's own states, at +3, +2, +1, 0, −1 and −2, the metastable (−1/−2) lies 0.85 eV above the valence-band top, (+3/+1) lies 1.31 eV below the conduction-band bottom, (+1/0) lies 1.23 eV below the conduction-band bottom and (0/−2) lies 0.80 eV below the conduction-band bottom.", "Another form of this crystal is 4 meV per atom lower, so this one may be unstable to a distortion that this supercell can't hold."]}, "run_times": {"this_property": ["Our DFT code, r²SCAN single point (8 atoms, 72 k-points): 5 s on 4 vCPUs (AMD EPYC).", "Our DFT code, HSE06 single point with band energies (8 atoms, 72 k-points, bands at 2 k-points): 24 s on 16 vCPUs (AMD EPYC).", "Our DFT code, r²SCAN single point with band energies (8 atoms, 200 k-points, bands at 4 k-points): 11 s on 4 vCPUs (AMD EPYC).", "Our DFT code, r²SCAN DFPT Γ-point phonons, permittivity and Born charges with their ground state (8 atoms, 128 k-points, further k-points of its own for the field's response): 18 s on 16 vCPUs (AMD EPYC).", "Our DFT code, r²SCAN DFPT Γ-point phonons with their ground state (8 atoms, 512 k-points): 22 s on 16 vCPUs (AMD EPYC).", "pydefect, finite-size charge corrections, 38 runs: 3 to 7 s each on 4 vCPUs (AMD EPYC), summing to 2.5 min.", "Its runs, timed or not, include those on the perfect crystal, and the semilocal search for the defect's structures."]}}